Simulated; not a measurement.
{"material": "amorphous Si₆₃La₃₂Ti₅ oxynitride with 35% N", "family": "silicate, aluminate and oxynitride glasses", "design": {"Al": 0, "Mg": 0, "Sr": 0, "La": 32, "Y": 0, "Sc": 0, "Ta": 0, "Ti": 5, "nitrogen": 35}, "nominal_atomic_percent": {"Si": 24.55, "La": 12.47, "Ti": 1.95, "O": 39.67, "N": 21.36}, "method": "A learned potential (a NEP fitted to r²SCAN) cooled 16 melts of about 402 atoms from 3915 K at 7 K/ps in LAMMPS. Anions were kept from pairing in the melts, and any percentage of N in the name is of the anions. The densities and neighbours are the potential's, at 300 K, over the 16 that stayed amorphous. The mean coordination counts the anions around a cation, which lie within 3.2 Å of La, 2.1 Å of Si and 2.55 Å of Ti, or 0.1 Å more for nitrogen. The neighbours are counted in the same way. The rest are means over small cells, which the potential quenched faster. r²SCAN in the DFT code relaxed the atoms without spin, in a cell whose volume the potential had set, and HSE06 was run on the result. A gap lies between a cell's highest filled and lowest empty levels at Γ, so tail and defect states count. The formation energy is from the elements' crystals and O₂ and N₂ molecules, with no correction. The quench is many orders of magnitude faster than any real melt's, and the glass has no hydrogen or pores, so a deposited film may be denser or lighter. This composition may crystallise, unmix or lose nitrogen when it is really melted.", "check_against_measurements": {"summary": "This method's density was compared with 56 measurements on bulk silicate, aluminate and oxynitride glasses, of which 23 were new after the potential's last refit. It was 4% low on average and 11% low at worst, in the only glass with Ta, and a change between two glasses was off by 3.7% (root mean square). Only one glass had Ti, and every one with nitrogen also had Mg, Sr, Sc, Y or La. The number density is the same quantity over the known mean mass, so it has the same errors. No deposited film was compared, and nor was any gap, formation energy or coordination number.", "properties": {"density": {"bar": "met", "least_change_taken_as_resolved": "8%"}, "number density": {"bar": "met", "least_change_taken_as_resolved": "8%"}}}, "density_g_per_cm3": {"mean": 4.156, "standard_error": 0.013}, "atoms_per_nm3": {"mean": 72.575, "standard_error": 0.185}, "mean_coordination": {"mean": 5.083, "standard_error": 0.012}, "formation_energy_ev_per_atom": {"mean": -2.505, "standard_error": 0.012}, "r2scan_gap_ev": {"mean": 2.806, "standard_error": 0.141}, "hse06_gap_ev": {"mean": 3.896, "standard_error": 0.14}, "each_glass_density_g_per_cm3": [4.168, 4.235, 4.088, 4.146, 4.111, 4.06, 4.095, 4.154, 4.241, 4.169, 4.201, 4.158, 4.144, 4.204, 4.175, 4.138], "neighbours": {"La": {"O": {"number": 5.194, "distance_angstrom": 2.591}, "N": {"number": 2.055, "distance_angstrom": 2.716}}, "Si": {"O": {"number": 2.091, "distance_angstrom": 1.655}, "N": {"number": 1.911, "distance_angstrom": 1.723}}, "Ti": {"O": {"number": 2.754, "distance_angstrom": 1.962}, "N": {"number": 2.111, "distance_angstrom": 2.003}}}, "small_cells": {"asked": 6, "relaxed": 6, "with_hse06": 6, "whose_relaxation_ended_early": 0, "with_crystalline_order": 0}, "run_times": ["a learned potential's quench at 7 K/ps in LAMMPS, 4 melts to a run, 4 runs (400 to 403 atoms): 2,742 to 4,805 s each on 4 vCPUs (AMD EPYC, Intel Xeon).", "a learned potential's quench of 6 small cells in LAMMPS (82 atoms): 242 s on 4 vCPUs (AMD EPYC).", "r²SCAN relaxation, 6 runs (77 to 82 atoms): 47 to 117 s each on 16 vCPUs (Intel Xeon).", "r²SCAN single point, 6 runs (77 to 82 atoms): 10 to 16 s each on 16 vCPUs (Intel Xeon).", "HSE06 single point, 6 runs (77 to 82 atoms): 21 to 40 s each on 16 vCPUs (Intel Xeon)."]}